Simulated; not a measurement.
{"compound": "Rh2(C3H3N2)2(CO)4", "formula": "C10H6N4O4Rh2", "g_per_mol": 452.0, "ligands_with_charges_guessed_from_their_bond_lengths": {"C3H3N2": "c1cn[n-]c1, bound by 2 N to 2 metal atoms", "CO": "[C-]#[O+], bound by 1 C"}, "crystal": "The start is a measured structure (at 293 K, Tejel et al., 1996, doi:10.1021/om960005y; COD 4078331). As it's used here, it's in Pnma and is made of molecules, with 4 C10H6N4O4Rh2 in a primitive cell.", "method": "Plane-wave PAW DFT in VASP 6.6.1, at 520 eV, without spin–orbit coupling. rev-vdW-DF2 relaxed the crystal, with its cell and in its starting symmetry unless a mode at Γ proved clearly unstable, and the free molecule. r²SCAN-D4, r²SCAN+rVV10 and, in all but the dearest crystals, PBE0-D4 are single points on those structures. The compound is taken to stay this crystal and to evaporate whole: melting, other crystal forms, the loss of a ligand and decomposition weren't calculated, so a value doesn't show that it can be sublimed. Each molecule is in a cube that keeps it over 9 Å from its images, with a dipole correction. The crystal's k-mesh is 3×2×1 for its energies, in a primitive cell of 6.4×13.1×15.6 Å, and repeats over at least 10.5 Å for its relaxation. PBE0's exact exchange is cut off at 7 Å in both phases. No other size of molecule was tried in the vapour. Its vibrations weren't calculated, so it has no vapour pressure, and the crystal's stability is untested.", "known_errors": ["In a check against measurements, rev-vdW-DF2 met our marks for enthalpies and temperatures, but missed our mark for changes between like compounds. They're mostly halides, carbonyls, cyclopentadienyls and β-diketonates, with no amide or alkoxide. Some vibrations, single points and gases' shapes were redone after its first scores.", "On 69 measured crystals the enthalpy's mean error was 13% in rev-vdW-DF2, 13% in r²SCAN-D4, 19% in r²SCAN+rVV10 and 11% in PBE0-D4, with biases of +8%, +3%, +17% and +3%. Part of that is the measurements', as two of one compound differ by 13% on average, in the 39 that have several. In rev-vdW-DF2 the change between 92 like pairs was off by 14 kJ/mol (81% of its mean size), with the right sign in 40 of the 53 changes of 10 kJ/mol or more.", "On 29, the kelvins at which a measured pressure is reached were off by 8%, 12%, 8% and 12%, in that order of methods, and the pressures by a mean 1.0, 1.6, 1.0 and 1.7 powers of ten. For the 16 metal-organics, hypothetical packings included, log10 of the calculated pressure over the measured one averaged +1.2, +1.9, +0.1 and +2.4, and 9 M(acac)3's entropies of sublimation were 12 to 20% too high, which r²SCAN+rVV10's high enthalpies offset.", "Hypothetical packings were off by 24% in 25 enthalpies and 15% in 6 temperatures, in rev-vdW-DF2. The worst temperature, ZrBr4's, was off by -44%.", "A second DFT program, our DFT code, repeated 44 early crystals' static energies on the same structures. It differed by a mean 1.5% in r²SCAN+rVV10, but was always lower in rev-vdW-DF2: by 4 to 7% for compounds with carbon, and by up to 18% for halides.", "In small crystals, 680 eV (six tested) or finer grids (five) moved the static energies by 0.6% at most. Another 3 Å on the least vacuum and the mesh's least repeat (eleven) moved them by up to 0.3%, or 2% in SbI3. A larger cell for the vibrations moved six crystals' entropies by up to 1.6%, and their lowest optical modes by up to 7%, but in 39 whose first cell had forces of over 0.04 eV/Å it moved the entropy by up to 6%, and in 17 of those a low mode by 10 to 58%. ", "For a random 30 early molecules of over 35 atoms, a longer search of the gas's shapes, from another seed, gained at most 0.6 kJ/mol (0.3% of the static energy). "], "spin": {"net_unpaired_electrons": "0", "about": "No other spin of the crystal's own molecule was calculated. The monomer's spin was chosen separately."}, "sublimation": [{"change": "Rh2(C3H3N2)2(CO)4, crystal → Rh2(C3H3N2)2(CO)4, gas", "static_energy_kJ_per_mol": {"rev-vdW-DF2": 105.4, "r²SCAN-D4": 109.4, "r²SCAN+rVV10": 123.3, "PBE0-D4": 107.5, "range": "17.9 kJ/mol, 16% of their mean size"}, "enthalpy_at_298_K_kJ_per_mol_guessed_as_2RT_less": {"rev-vdW-DF2": 100.4, "r²SCAN-D4": 104.4, "r²SCAN+rVV10": 118.4, "PBE0-D4": 102.6, "range": "18.0 kJ/mol, 17% of their mean size"}}, {"change": "1/2 Rh2(C3H3N2)2(CO)4, crystal → RhC5H3N2O2 (the monomer), gas", "static_energy_kJ_per_mol": {"rev-vdW-DF2": 170.6, "r²SCAN-D4": 176.5, "r²SCAN+rVV10": 185.8, "PBE0-D4": 179.0, "range": "15.2 kJ/mol, 9% of their mean size"}, "enthalpy_at_298_K_kJ_per_mol_guessed_as_2RT_less": {"rev-vdW-DF2": 165.7, "r²SCAN-D4": 171.5, "r²SCAN+rVV10": 180.8, "PBE0-D4": 174.1, "range": "15.1 kJ/mol, 9% of their mean size"}}], "parts_of_the_first_static_energy_kJ_per_mol": {"parting_the_rigid_molecules_in_rev-vdW-DF2": 108.8, "their_relaxing_in_the_gas_in_rev-vdW-DF2": -3.4, "the_D4_term_of_r²SCAN-D4": 71.7, "the_D4_term_of_PBE0-D4": 126.7}, "in_rev-vdW-DF2": {"mean_bonds_Å": {"measured": {"Rh–C": 1.857, "Rh–N": 2.061}, "relaxed_crystal": {"Rh–C": 1.851, "Rh–N": 2.069}, "gas": {"Rh–C": 1.854, "Rh–N": 2.068}}, "crystal": {"density_g_per_cm3": 2.282, "short_contacts_between_molecules_Å": {"C···C": 3.25, "O···H": 2.48, "O···O": 2.91, "Rh···C": 3.87}, "space_group": "Pnma", "hall_symbol": "-P 2ac 2n", "cell_Å_and_degrees": [6.398, 15.642, 13.144, 90.0, 90.0, 90.0], "fractional_sites": "Rh 0.5708 0.1378 0.9973; O 0.6243 0.0361 0.8043; O 0.9353 0.0454 0.0912; N 0.5371 0.2064 0.1305; N 0.3234 0.2064 0.9365; C 0.6010 0.0753 0.8784; C 0.7936 0.0802 0.0548; C 0.5420 0.2500 0.2931; C 0.0418 0.2500 0.8487; C 0.5414 0.1795 0.2282; C 0.1547 0.1794 0.8835; H 0.5445 0.2500 0.3758; H 0.8968 0.2500 0.8054; H 0.5428 0.1116 0.2453; H 0.1250 0.1115 0.8739"}, "gas": {"Rh2(C3H3N2)2(CO)4": {"search": "The learned potential OrbMol-v2 relaxed 24 shaken starts, with any groups turned, and no other isomer tried. DFT relaxed the shape that it has in the crystal's start, and the potential's lowest. They ended within 0.3 kJ/mol.", "ligand_atoms_at_bonding_distance": "Rh has 2 C and 2 N (×2)", "dipole_D": 2.68, "structure_Å": "Rh 0.225 0.822 -1.432; Rh -0.073 -1.090 1.258; O 2.972 1.058 -2.644; O -0.912 -0.252 -4.006; O 2.428 -2.432 2.265; O -1.455 -3.743 0.903; N -1.628 0.699 -0.521; N -1.751 -0.086 0.583; N 0.919 1.558 0.372; N 0.797 0.773 1.476; C 1.913 0.967 -2.183; C -0.471 0.162 -3.018; C 1.464 -1.920 1.878; C -0.920 -2.725 1.043; C -3.771 0.762 0.124; C 1.841 2.655 2.092; C -2.841 1.214 -0.813; C -3.040 -0.062 0.982; C 1.552 2.696 0.727; C 1.354 1.420 2.521; H -4.827 1.004 0.180; H 2.329 3.418 2.688; H -2.966 1.876 -1.665; H -3.356 -0.626 1.854; H 1.751 3.468 -0.011; H 1.361 0.966 3.508"}, "RhC5H3N2O2 (the monomer)": {"search": "The learned potential OrbMol-v2 relaxed 32 shaken starts, with its groups turned and its ligands swung about the metal. DFT relaxed the shape that it has in the crystal's start, and the potential's lowest. They ended within 0.3 kJ/mol.", "net_unpaired_electrons": 0, "ligand_atoms_at_bonding_distance": "Rh has 2 C and 2 N", "dipole_D": 2.41, "structure_Å": "Rh 0.230 -0.244 -0.223; O 2.758 0.053 -1.808; O 0.148 -3.135 -1.015; N -0.448 1.436 0.716; N -1.290 0.408 0.972; C 1.779 -0.073 -1.198; C 0.189 -2.015 -0.715; C -0.898 2.538 1.337; C -2.078 2.204 2.019; C -2.288 0.841 1.759; H -0.370 3.484 1.264; H -2.698 2.861 2.621; H -3.080 0.175 2.087"}}}, "run_times": ["r²SCAN single point on a molecule, to choose its spin, in VASP, 3 runs (13 to 26 atoms): 46 to 131 s each on 16 vCPUs (AMD EPYC).", "rev-vdW-DF2 relaxation of a crystal and its cell in VASP (104 atoms): 1,591 s on 16 vCPUs (Intel Xeon).", "single points on a crystal, up to r²SCAN+rVV10, in VASP (104 atoms): 690 s on 16 vCPUs (Intel Xeon).", "single points on a crystal, up to PBE0, in VASP (104 atoms): 5,244 s on 32 vCPUs (AMD EPYC).", "rev-vdW-DF2 single point on a molecule in its crystal's shape, in VASP (26 atoms): 134 s on 16 vCPUs (AMD EPYC).", "a search of a molecule's shapes, with the learned potential OrbMol-v2, 3 runs (13 to 26 atoms): 25 to 63 s each on 8 vCPUs (AMD EPYC, Intel Xeon).", "rev-vdW-DF2 relaxation of a molecule in VASP, 4 runs (13 to 26 atoms): 702 to 1,985 s each on 16 vCPUs (AMD EPYC, Intel Xeon).", "single points on a molecule, up to r²SCAN+rVV10, in VASP, 2 runs (13 to 26 atoms): 163 to 422 s each on 16 vCPUs (AMD EPYC, Intel Xeon).", "single points on a molecule, up to PBE0, in VASP, 2 runs (13 to 26 atoms): 173 to 244 s each on 16 vCPUs (AMD EPYC, Intel Xeon)."]}